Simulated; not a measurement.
{"formula": "Cs2NbI4Br2", "space_group": "I4/mmm", "property": "magnetic ground state among collinear orders", "method": {"name": "r²SCAN+rVV10", "program": "dft", "known_error": "On insulators without a U in our tests, it told rightly whether a magnet has a net moment or is an antiferromagnet in 124 of 135, missed measured ordered moments by 0.4 μB on average, and gave an order to 9 of 22 that really have none. Its competing phases and elements may have used any of our builds. Put on one zero, their energies agreed within 0.13 meV per atom in nine of ten, but about one magnetic run in fifty ended in another state."}, "notes": ["The moments are spins alone, and a site's is that within a sphere whose radius is about 0.4 of its atom's shortest bond. That holds only a third to three quarters of a 4d or 5d ion's spin.", "The values with spin–orbit coupling rest on a further run, with no atom moved and the spins started along c. All the others leave it out.", "Without a U, the gap in r²SCAN+rVV10 of a compound with moments on an open d shell can be several times too narrow."], "caution": "Some of these results are doubtful; see the notes after them.", "structure": {"cell": {"a": 8.252, "c": 10.537}, "sites": [["Cs", "4d", 0, 0.5, 0.25], ["Nb", "2a", 0, 0, 0], ["I", "8h", 0.2436, 0.2436, 0], ["Br", "4e", 0, 0, 0.24]], "relaxed_in": "r²SCAN+rVV10", "starting_structure": "a calculated one, made by putting other elements into a structure from the Materials Project or the Crystallography Open Database and relaxing it with the learned potential PET-OMat"}, "values": {"magnetic_order": "antiferromagnetic", "kind_of_order_is_decided_in_this_method": true, "net_moment_μB_per_formula_unit": 0.0, "site_moments_μB": {"Nb": [0.67, -0.67]}, "with_spin_orbit": {"sizes_of_spin_moments_μB": {"Nb": 0.66}}, "without_it_on_the_same_k_points": {"sizes_of_spin_moments_μB": {"Nb": 0.67}}, "list_of_orders": [{"order": "the ground state's order (spins opposed in half of the Nb–Nb pairs at 7.86 Å)", "energy_meV_per_magnetic_atom": -5.6}, {"order": "parallel spins", "energy_meV_per_magnetic_atom": 0}, {"order": "spins opposed in all of the Nb–Nb pairs at 7.86 Å", "energy_meV_per_magnetic_atom": 0.0}, {"order": "no moments", "energy_meV_per_magnetic_atom": 373}]}, "ground_state": {"method": "r²SCAN+rVV10", "program": "dft", "energy_above_hull_meV_per_atom": 0}, "notes_on_the_results": {"notes": ["By their coarse meshes of k-points, the list's energies can be several meV off.", "Spins are opposed in half of the Nb–Nb pairs at 7.86 Å and in all at 8.25 Å. The spins form alternating (110) layers, 5.8 Å apart. With its spins parallel, the net moment is 1.00 μB per formula unit, which counts the spin outside the spheres too.", "This is the lowest state found from four collinear starts. The list's distances and energies, per Nb, are from rougher runs with fewer k-points, on the structure relaxed from parallel spins. With the full k-points, and relaxed only where that promised a gain, this state lies 5.5 meV per Nb below parallel spins. Relaxing this order promised next to no gain, so its structure is the one to which the parallel start relaxed. In the list, the state at +373 is a metal."]}}